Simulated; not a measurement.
{"series": "Fe between the atoms in β-Ga2O3, at each charge, as a scatterer of heat", "what_changes": "the charge", "about": "These values are gathered from the members' own records, and the series may have further members that aren't given here. A pair of members is compared in the methods that have both. The methods disagree on it if two put it in opposite orders, each by more than any stated margin, and it's otherwise too close to tell if one is within that margin. Signs are counted likewise. A percentage is null where the mean size is within the margin. Agreement between methods doesn't show that they're right.", "quantities": [{"quantity": "the thermal resistivity that 1e20 defects per cm³ add at 300 K, in m K/kW", "methods_and_checks": ["Each value is from VASP's force constants in that method, our T-matrix for one defect, and phono3py's Boltzmann equation, with our own sum over the three lowest branches. HSE06 and PBEsol take part of their force constants from r²SCAN, so the three aren't independent. Scattering by free carriers is left out, and for dopants that give them the measured added resistivity is typically four times r²SCAN's. For other impurities r²SCAN's is typically off by a factor of 1.6, either way. Both missed our pass mark of 1.5. Defects nearly always lower the conductivity, so the tally of signs says little here."], "members": [{"member": "a charge of +3", "note": "It's rough in every method, for a reason that its own record gives.", "r²SCAN": 28.2, "HSE06": 31.2, "PBEsol": 31.3}, {"member": "a charge of +1", "note": "It's rough in every method, for a reason that its own record gives.", "r²SCAN": 16.6, "HSE06": 17.5, "PBEsol": 18.1}], "agreement": {"all methods": {"on_each_member's_sign": {"agree": 2, "disagree": 0}, "on_each_pair's_order": {"agree": 1, "disagree": 0}}, "HSE06 against r²SCAN": {"on_each_member's_sign": {"agree": 2, "disagree": 0}, "on_each_pair's_order": {"agree": 1, "disagree": 0}, "mean_difference": 1.95, "mean_absolute_difference_as_percent_of_the_mean_size": 8.7, "mean_absolute_difference_in_changes_between_members_as_percent_of_their_mean_size": 18.1}, "PBEsol against r²SCAN": {"on_each_member's_sign": {"agree": 2, "disagree": 0}, "on_each_pair's_order": {"agree": 1, "disagree": 0}, "mean_difference": 2.3, "mean_absolute_difference_as_percent_of_the_mean_size": 10.3, "mean_absolute_difference_in_changes_between_members_as_percent_of_their_mean_size": 13.8}}}, {"quantity": "the fall in the conductivity, as a mean over directions, at 300 K with 1e20 defects per cm³, in per cent", "methods_and_checks": ["Each value is from VASP's force constants in that method, our T-matrix for one defect, and phono3py's Boltzmann equation, with our own sum over the three lowest branches. HSE06 and PBEsol take part of their force constants from r²SCAN, so the three aren't independent. Scattering by free carriers is left out, and for dopants that give them the measured added resistivity is typically four times r²SCAN's. For other impurities r²SCAN's is typically off by a factor of 1.6, either way. Both missed our pass mark of 1.5. Defects nearly always lower the conductivity, so the tally of signs says little here."], "members": [{"member": "a charge of +3", "note": "It's rough in every method, for a reason that its own record gives.", "r²SCAN": 34.9, "HSE06": 33.9, "PBEsol": 35.0}, {"member": "a charge of +1", "note": "It's rough in every method, for a reason that its own record gives.", "r²SCAN": 24.0, "HSE06": 22.3, "PBEsol": 23.7}], "agreement": {"margin": 1.0, "all methods": {"on_each_member's_sign": {"agree": 2, "disagree": 0}, "on_each_pair's_order": {"agree": 1, "disagree": 0}}, "HSE06 against r²SCAN": {"on_each_member's_sign": {"agree": 2, "disagree": 0}, "on_each_pair's_order": {"agree": 1, "disagree": 0}, "mean_difference": -1.35, "mean_absolute_difference_as_percent_of_the_mean_size": 4.6, "mean_absolute_difference_in_changes_between_members_as_percent_of_their_mean_size": 6.4}, "PBEsol against r²SCAN": {"on_each_member's_sign": {"agree": 2, "disagree": 0}, "on_each_pair's_order": {"agree": 1, "disagree": 0}, "mean_difference": -0.1, "mean_absolute_difference_as_percent_of_the_mean_size": 0.7, "mean_absolute_difference_in_changes_between_members_as_percent_of_their_mean_size": 3.7}}}]}